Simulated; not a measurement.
{"formula": "Ti3Pt", "space_group": "Pm-3n", "property": "magnetic moments under pressure", "method": {"name": "r²SCAN, from cells of slightly less and more volume with the shape and atoms relaxed, at 0 K", "program": "dft", "known_error": "In our tests of r²SCAN on three strongly magnetic metals, the net moment's fall with pressure was within 12% of the measured one in two of them, but three times too small in YFe₂, and in 29 crystals whose d ln m/d ln V was 1 or more, another meta-GGA found no magnetic order in half, and typically differed by a factor of two in the rest."}, "notes": ["The values leave out spin–orbit coupling."], "caution": "Some of these results are doubtful; see the notes after them.", "structure": {"cell": {"a": 5.034}, "sites": [["Ti", "6c", 0.25, 0, 0.5], ["Pt", "2a", 0, 0, 0]], "relaxed_in": "r²SCAN", "starting_structure": "a measured one from the Crystallography Open Database"}, "values": {"log_moment_slope_with_log_volume": 1.63, "hydrostatic_bulk_modulus_GPa": 165}, "ground_state": {"method": "r²SCAN", "program": "dft", "energy_above_hull_meV_per_atom": 0, "magnetic_order": "ferrimagnetic", "kind_of_order_is_decided_in_this_method": false}, "notes_on_the_results": {"notes": ["With 2% less and more volume (steps of 0.02 in ln V), and the shape and atoms relaxed, in the same magnetic order, the pressure changes by +3.44 and −3.17 GPa, which is a bulk modulus of 165 GPa.", "The integral of the spin density's size, which is 0.40 μB per atom, changes by −3.30% when squeezed and by +3.23% when stretched, so d ln m/d ln V is 1.63. The net moment changes by −0.014 and +0.012 μB per formula unit.", "Its elastic constants didn't settle whether the structure is mechanically stable, and these results are for it with its symmetry kept.", "The remaining notes are on the crystal's structure and ground state.", "The magnetic order is undecided, since the lowest states are too close to rank with confidence. DFT often gives a metal weak moments that the real one lacks, so this one's may not be real."]}, "run_times": {"this_property": ["r²SCAN relaxation in a fixed cell, 5 runs (8 atoms, 686 k-points, spin-polarised): from 15 s (1 step) to 46 s (3 steps) on 16 vCPUs, summing to 2.5 min."]}}